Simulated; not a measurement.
{"formula": "Na2MnGeF6", "space_group": "R3", "property": "refractive index and optical absorption", "method": {"name": "r²SCAN+U by independent particles, moved to HSE06's gap, without excitons, local fields, phonons or spin–orbit coupling", "program": "dft", "known_error": "We have no test on magnets, and in our tests on 54 other crystals with direct gaps over 1.2 eV, it missed the refractive index measured below the gap by 3% on average."}, "notes": ["In a magnet one shift for all transitions is crude, and those within an ion's own shell, which colour many such crystals, are missing.", "The onsets share the error of HSE06's gap. We have no test on such salts of divalent manganese, and in our tests on ten ionic halides without moments, to which it gave 4 to 6 eV, HSE06 was 1.1 to 2.6 eV narrower than the measured band gap.", "Coordinates of k are in the reciprocal axes of the conventional cell.", "The remaining notes are on the crystal's structure and ground state.", "In our tests on five chlorides and bromides, the gap in r²SCAN with a U was up to 1.5 eV too narrow. We have tested no fluoride, whose gap may be several eV too narrow.", "r²SCAN+U can choose the wrong magnetic order, or give one to a crystal that really has none."], "caution": "The crystal's structure or ground state is in some doubt; see the notes after the results.", "structure": {"cell": {"a": 5.734, "c": 14.333}, "sites": [["Na", "3a", 0, 0, 0], ["Na", "3a", 0, 0, 0.5012], ["Mn", "3a", 0, 0, 0.716], ["Ge", "3a", 0, 0, 0.2179], ["F", "9b", 0.0661, 0.7073, 0.7877], ["F", "9b", 0.0549, 0.3871, 0.2858]], "relaxed_in": "r²SCAN+U (U = 1.7 eV on Mn)", "starting_structure": "a calculated one from the Alexandria database"}, "values": {"refractive_index_at_long_wavelengths": 1.57, "electronic_permittivity": 2.47, "refractive_index_at_589_nm": 1.6, "birefringence_at_long_wavelengths": 0.003, "birefringence_at_589_nm": 0.001, "abbe_number": 33, "onset_of_direct_absorption_at_1_per_μm_eV": 5.21, "onset_above_band_gap_eV": 0.66, "onset_of_direct_absorption_at_10_per_μm_eV": 5.5, "direct_absorption_at_589_nm_per_μm": 0, "efficiency_of_an_ideal_solar_cell_0.5_μm_thick_by_direct_absorption_percent": 0.0}, "ground_state": {"method": "r²SCAN+U", "program": "dft", "energy_above_hull_meV_per_atom": 143, "magnetic_order": "ferromagnetic", "kind_of_order_is_decided_in_this_method": false}, "notes_on_the_results": {"notes": ["Every transition is moved up by 1.01 eV, which makes the least direct gap 5.21 eV, as in HSE06. The band gap in HSE06 is 4.55 eV, and without phonons nothing is absorbed between the two.", "The transition across r²SCAN+U's least direct gap, at a point near k = (0.05, 0.14, 1.48), is allowed: its Kane energy 2|p|²/m is 1.03 eV, as a mean over polarisations (0.06 across c and 3.0 along c).", "Some polarisation reaches 1 per μm at 5.21 eV, and at 5.40 eV all of them do, a spread of 0.19 eV. By axis, it is first reached at 5.40 eV across c and 5.21 eV along c.", "Up to 12 eV, the mean ε₂, smoothed by 0.1 eV, has peaks of 1.4 at 5.7 eV, 2.9 at 6.5 eV, 2.9 at 6.9 eV and 2.2 at 10.2 eV.", "The remaining notes are on the crystal's structure and ground state.", "The magnetic order is undecided, since the lowest states are too close to rank with confidence.", "The gap depends on the order: in r²SCAN+U and on the same k-points, another state, with opposed spins and no net moment, has a gap that is 0.43 eV wider."]}, "run_times": {"this_property": ["HSE06 single point with band energies (10 atoms, 50 k-points, bands at 4 k-points, spin-polarised): 31 s on 16 vCPUs (Intel Xeon).", "r²SCAN+U single point with independent-particle optics (10 atoms, 400 k-points, 82 bands, k·p interpolation between the k-points, spin-polarised): 18 s on 16 vCPUs (AMD EPYC).", "r²SCAN+U single point with independent-particle optics (10 atoms, 400 k-points, 1 k-point for the optics, 23 empty bands, spin-polarised): 30 s on 16 vCPUs (Intel Xeon).", "Together these used 21 vCPU-minutes."]}}